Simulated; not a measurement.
{"formula": "Li2MoO4", "space_group": "R-3", "property": "band gap under pressure", "method": {"name": "r²SCAN, from cells of slightly less and more volume with the shape and atoms relaxed, at 0 K", "program": "dft", "known_error": "In our tests of r²SCAN on nine mostly stiff crystals without moments, the gap's dE/d ln V was on average 1.0 eV from the measured one and its dE/dP 7 meV per GPa, though a soft crystal's error per GPa can be many times that."}, "notes": ["The remaining notes are on the crystal's structure and ground state.", "In a wide-gap oxide of Ti, V, Nb, Ta, Mo or W, the gap in r²SCAN is typically 0 to 15% below the measured edge of absorption, by our tests."], "caution": "Some of these results are doubtful; see the notes after them.", "values": {"gap_slope_with_pressure_meV_per_GPa": -9.5, "gap_slope_with_log_volume_eV": 0.45, "least_direct_gap_slope_with_log_volume_eV": 0.46, "hydrostatic_bulk_modulus_GPa": 47.0}, "structure": {"cell": {"a": 14.309, "c": 9.535}, "sites": [["Li", "18f", 0.0191, 0.2116, 0.4138], ["Li", "18f", 0.0231, 0.2139, 0.0849], ["Mo", "18f", 0.0194, 0.215, 0.7493], ["O", "18f", 0.0014, 0.3282, 0.7482], ["O", "18f", 0.0876, 0.2138, 0.5952], ["O", "18f", 0.0896, 0.2152, 0.9028], ["O", "18f", 0.0985, 0.2086, 0.2498]], "relaxed_in": "r²SCAN", "starting_structure": "a measured one from the Crystallography Open Database"}, "ground_state": {"method": "r²SCAN", "program": "dft", "energy_above_hull_meV_per_atom": 0, "band_gap_eV": 4.84, "magnetic_order": "none"}, "notes_on_the_results": {"notes": ["With 2% less and more volume (steps of 0.02 in ln V), and the shape and atoms relaxed, the pressure changes by +0.98 and −0.90 GPa, which is a bulk modulus of 47.0 GPa. Each 1% of volume changes a by 0.35% and c by 0.30%.", "The r²SCAN gap changes by −9 meV when squeezed and by +8 meV when stretched, so dE/d ln V is 0.45 eV and dE/dP is −9.5 meV per GPa.", "The least direct gap changes by −10 meV when squeezed and by +8 meV when stretched, so its dE/d ln V is 0.46 eV and its dE/dP is −9.8 meV per GPa.", "A slope of under 1 eV in the volume is within the method's error, so even its sign is unsure."]}, "run_times": {"this_property": ["r²SCAN relaxation in a fixed cell, 5 runs (42 atoms, 80 k-points): from 15 s (1 step) to 28 s (5 steps) on 16 vCPUs (AMD EPYC), summing to 1.7 min.", "r²SCAN single point with band energies, 3 runs (42 atoms, 3×3×3 k-mesh, bands at 13 k-points): 9 to 11 s each on 16 vCPUs (AMD EPYC), summing to 29 s.", "Together these used 35 vCPU-minutes."]}}